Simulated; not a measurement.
{"formula": "YGaO3", "space_group": "C2/c", "property": "Bader charges", "method": {"name": "r²SCAN, with Bader's analysis of the density", "program": "our DFT code", "known_error": "In our tests on over 100 crystals, our DFT code's and VASP's mean charges of an element differed by 0.01 e in the median, and by about 0.3 e at most, in perchlorates, where our DFT code's match a calculation with all the electrons."}, "notes": ["A Bader charge is not an oxidation state: in a salt it's usually smaller, and in an alloy it also counts how the atoms share the space.", "Our own script averages the atoms' charges, and gives any maximum of the density on a bond between two like atoms of a non-metal or metalloid to those atoms.", "The remaining notes are on the crystal's structure and ground state.", "Another structure of this formula, one from the Materials Project in space group P6_3cm, lies 17 meV per atom below the crystal.", "The gap in r²SCAN is typically 20 to 30% too narrow, by our tests."], "caution": "The crystal's structure or ground state is in some doubt; see the notes after the results.", "values": {"mean_charges_e": {"Y": 2.26, "Ga": 1.92, "O": -1.39}, "mean_basin_volumes_Å3": {"Y": 12.5, "Ga": 9.0, "O": 15.0}}, "structure": {"cell": {"a": 10.177, "b": 9.454, "c": 5.655, "beta": 101.61}, "sites": [["Y", "4e", 0, 0.0973, 0.25], ["Y", "4e", 0, 0.6925, 0.25], ["Ga", "8f", 0.2041, 0.4068, 0.2843], ["O", "8f", 0.1115, 0.1013, 0.6377], ["O", "8f", 0.1196, 0.258, 0.1169], ["O", "8f", 0.1442, 0.4416, 0.5726]], "relaxed_in": "r²SCAN", "starting_structure": "a calculated one from the Alexandria database"}, "ground_state": {"method": "r²SCAN", "program": "our DFT code", "energy_above_hull_meV_per_atom": 55, "magnetic_order": "none"}, "notes_on_the_results": {"notes": ["The remaining notes are on the crystal's structure and ground state.", "Another structure of this formula, one built by analogy in space group Pnma, lies 24 meV per atom below the crystal."]}, "run_times": {"this_property": ["Our DFT code, r²SCAN single point with Bader charges (20 atoms, 144 k-points): 13 s on 16 vCPUs (AMD EPYC)."]}}